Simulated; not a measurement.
{"material": "amorphous Ta₅₅Hf₄₅ oxide", "nominal_atomic_percent": {"Hf": 13.74, "O": 69.47, "Ta": 16.79}, "how_its_cells_were_made": "The learned potential PET-MAD-S 1.6 cooled 6 melts of about 99 atoms (starting temperature 4400 to 4500 K) at 97 to 99 K/ps, with its pressure corrected to DFT's, to 45% of their starting temperature, and then to 300 K in a few ps. VASP, in r²SCAN+rVV10 without spin, then relaxed each glass's atoms and volume at 0 K. Springs kept the hot anions from pairing. So fast a quench leaves more disorder than a real glass has, and the composition may really crystallise or unmix.", "cell": "Number 2 of 6. One cell's values scatter about the glass's.", "atoms_in_the_cell": {"Hf": 13, "O": 71, "Ta": 18}, "structure": {"method": "A learned potential's quench, last relaxed in r²SCAN+rVV10 by our DFT code.", "cubic_cell_side_angstrom": 11.182, "positions_angstrom": {"Hf": [[5.49, 9.2, 8.2], [8.33, 7.38, 7.27], [7.31, 7.65, 10.59], [3.29, 8.48, 2.26], [2.93, 6.31, 7.37], [9.75, 11.01, 1.33], [2.23, 8.75, 9.87], [7.67, 1.54, 5.14], [5.55, 5.5, 1.45], [10.22, 9.59, 8.98], [0.3, 8.13, 5.95], [4.87, 10.37, 4.48], [5.38, 7.37, 5.38]], "O": [[10.17, 2.91, 7.29], [8.02, 0.82, 1.25], [3.52, 9.81, 8.65], [4.63, 7.53, 7.22], [8.66, 10.97, 5.23], [2.48, 0.68, 2.54], [9.39, 4.26, 0.38], [7.68, 1.54, 7.16], [1.86, 7.63, 0.78], [10.15, 8.35, 7.42], [9.13, 5.52, 3.56], [6.42, 8.95, 4.29], [0.74, 10.15, 5.66], [5.53, 8.2, 9.9], [2.78, 2.83, 8.95], [4.77, 2.0, 7.29], [10.66, 6.31, 1.95], [7.32, 6.97, 1.62], [9.43, 5.67, 7.28], [7.23, 6.34, 5.61], [2.09, 1.01, 7.09], [7.88, 1.61, 9.73], [10.63, 2.01, 9.8], [9.94, 0.04, 7.81], [11.07, 4.49, 9.32], [7.0, 6.39, 8.59], [6.85, 5.51, 10.95], [7.29, 9.5, 0.24], [8.39, 8.53, 9.08], [11.17, 3.89, 2.43], [6.14, 11.13, 9.02], [0.5, 7.14, 4.26], [3.25, 1.88, 0.33], [0.19, 8.21, 10.02], [6.1, 0.71, 4.39], [2.05, 5.08, 3.56], [9.33, 8.09, 5.17], [6.96, 3.49, 5.13], [10.97, 4.52, 5.3], [10.81, 0.18, 3.07], [4.01, 8.33, 4.19], [0.93, 1.82, 4.42], [4.56, 10.13, 6.51], [4.48, 10.17, 2.46], [3.55, 3.07, 5.15], [3.86, 5.87, 5.5], [5.27, 2.85, 9.88], [1.88, 4.22, 7.06], [2.94, 9.91, 0.34], [10.73, 1.76, 1.18], [8.76, 9.73, 2.67], [2.3, 8.37, 6.51], [9.44, 10.71, 10.52], [1.12, 9.88, 8.46], [4.45, 7.06, 1.66], [4.45, 4.98, 10.89], [10.9, 9.33, 1.27], [2.68, 7.05, 9.17], [1.65, 9.36, 3.12], [6.86, 8.68, 6.75], [4.38, 4.05, 2.35], [5.59, 5.73, 3.78], [1.59, 3.95, 0.09], [9.11, 2.32, 3.94], [6.99, 3.7, 8.31], [7.29, 4.51, 2.28], [0.82, 6.43, 7.05], [4.38, 5.0, 8.18], [5.46, 0.5, 0.49], [9.32, 6.99, 0.05], [3.0, 11.02, 5.01]], "Ta": [[7.36, 5.01, 4.24], [10.79, 2.19, 3.19], [3.32, 3.46, 10.58], [6.19, 1.88, 8.51], [8.27, 9.39, 4.38], [11.0, 4.72, 7.42], [11.16, 7.68, 0.66], [1.36, 10.98, 3.96], [9.37, 1.64, 8.39], [2.95, 2.62, 7.0], [5.94, 4.94, 9.22], [7.16, 0.09, 10.97], [3.74, 4.56, 4.06], [10.96, 3.39, 11.02], [3.68, 0.23, 1.16], [2.55, 10.22, 6.94], [8.76, 5.71, 1.51], [0.13, 5.4, 3.74]]}}, "density": {"method": "The volume that VASP's r²SCAN+rVV10 gave after the learned potential's quench.", "known_error": "It was 4% from the measured density (root mean square) in 45 oxide glasses and dense films.", "g_per_cm3": 7.97}, "thermal_conductivity": {"method": "Calculated by the harmonic theory of Allen and Feldman, in r²SCAN+rVV10 without spin, by our plane-wave PAW DFT code. That relaxed the cell's atoms again at its volume, to 0.003 eV/Å, and found its force constants by perturbation theory, at 500 eV and Γ. They were interpolated to 4×4×4 wavevectors, with the long-ranged forces of the Born charges. A mode's diffusivity sums its couplings to the others by the heat flux, and we gave that sum's delta function a Gaussian's standard deviation of 1.1 meV, which is four spacings of the lower half of the modes. The modes have Bose–Einstein statistics, and the structure is frozen at every temperature. Anharmonicity, the long free paths of sound waves, any electrons' heat and a film's interfaces are left out.", "known_error": "It usually reads low, and it failed its check on films. For about 55 bulk oxide glasses at room temperature, it gave a median 0.8 of the measured value, and 0.65 to 1.1 for eight in ten. About a quarter of those were measured as diffusivities, which we multiplied by our own heat capacities. For 19 oxide and nitride films the median was 0.8 too, but that range was 0.5 to 1.6, and it predicted the changes between one laboratory's films no better than assuming none. In–Zn and In–Ga–Zn oxides read 0.45 to 0.75, and no oxide of Hf or Zr could be checked. Other temperatures are nearly unchecked, and the cold values can be much lower still, as Si₃N₄'s was at 100 K.", "cautions": ["Some of these results are doubtful; see the notes after them."], "at_300_k_w_per_m_k": 0.689, "along_x_y_and_z_at_300_k_w_per_m_k": [0.706, 0.658, 0.704], "by_temperature_w_per_m_k": {"100 K": 0.376, "150 K": 0.494, "200 K": 0.579, "250 K": 0.642, "300 K": 0.689, "400 K": 0.75, "500 K": 0.786, "600 K": 0.808}, "notes_on_the_results": {"cautions": ["In this cell, some interpolated modes away from Γ are imaginary, and are left out."]}}, "dielectric_response": {"method": "Perturbation theory in r²SCAN+rVV10 by our DFT code, on a shifted 2×2×2 mesh, with the ions' part from the harmonic modes at Γ. One soft mode can dominate that part in a cell.", "known_error": "These weren't themselves checked against measurements. In 356 oxide cells both constants were a median 2% above those of a method in VASP, whose static constant erred by about 25% against measured oxides. That one was 1.6 to 1.8 times too high for five of nine films with much La or Zr, and only 0.4 to 0.6 of the four highest measured constants, those of Nb₂O₅, SrTa₂O₆, LaLuO₃ and a bismuth borate.", "electronic_dielectric_constant": 4.15, "static_dielectric_constant": 19.2, "mean_born_charges_e": {"Hf": 5.13, "O": -2.42, "Ta": 5.84}}, "run_times": ["r²SCAN+rVV10 relaxation, perturbation theory with a field and Allen–Feldman sums in our DFT code (102 atoms): 781 s on 16 vCPUs (AMD EPYC)."]}